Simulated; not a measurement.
{"formula": "La5NiGa2", "space_group": "Pbam", "property": "surface energy and work function", "of": {"face": "(1 1 0)", "terminations": ["LaGa, with La at 0.53 Å beneath it as cut", "La, with La at 0.23 Å and 2 Ni at 0.67 Å beneath it as cut"]}, "method": {"name": "r²SCAN on a slab", "program": "dft", "known_error": "In our r²SCAN tests, work functions were 0.2 eV too low on average and up to 0.7 (37 faces of 16 crystals), and five elements' mean surface energies within 21% of measurement; compounds' are untested."}, "notes": ["The slab has no spin, so any moment that Ni would take up at the face is left out.", "The surface stress is rough: in our test on one face of a metal, it went from 0.8 to 1.9 N/m with the mesh and the thickness.", "The slab's two sides differ, so its energy and stress are their means, and any pair of numbers is in the order of the terminations.", "The slab is bare and stoichiometric. A learned potential (PET-OMat) chose its cut and starting positions, from which r²SCAN relaxed it, with its middle held. A reconstruction may have been missed, and no other thickness was tried."], "caution": "Some of these results are doubtful; see the notes after them.", "structure": {"cell": {"a": 7.858, "b": 12.279, "c": 4.815}, "sites": [["La", "2a", 0, 0, 0], ["La", "4g", 0.1366, 0.2979, 0], ["La", "4h", 0.1809, 0.5801, 0.5], ["Ni", "2c", 0, 0.5, 0], ["Ga", "4h", 0.0814, 0.8366, 0.5]], "relaxed_in": "r²SCAN", "starting_structure": "a calculated one from the Alexandria database", "slab": {"atoms": 32, "thickness_A": 13.2, "surface_cell": {"a": 4.81, "b": 14.58, "gamma": 90.0}}}, "values": {"mean_surface_energy_J_per_m2": 0.87, "work_function_eV": [2.8, 2.76], "mean_tensile_surface_stress_averaged_over_directions_N_per_m": 0.2, "outer_atoms_move_out_from_slab_middle_A": [{"La": -0.21, "Ga": -0.31}, {"La": -0.2}]}, "ground_state": {"method": "r²SCAN", "program": "dft", "energy_above_hull_meV_per_atom": 25, "magnetic_order": "none"}, "notes_on_the_results": {"notes": ["Relaxing forms new La–Ni bonds of 2.94 Å in place of severed ones.", "It moves Ni atoms by up to 1.1 Å, so the values are of a face that has rearranged, and may no longer end as it was cut.", "The cut breaks 12.8 La–La (3.46 to 3.81 Å), 10.0 La–Ga (3.25 to 3.53 Å) and 7.1 La–Ni (2.70 to 3.93 Å) bonds per nm², for the two new faces together.", "Another cut of this face gives 0.86 J/m².", "Another cut of this face, which the learned potential puts about as low or lower, wasn't calculated to the end or failed a check."]}, "run_times": {"this_property": ["The learned potential PET-OMat, first guess at the structure, which DFT may not use (16 atoms): 13 s on 4 vCPUs (AMD EPYC).", "The learned potential PET-OMat, screening and relaxations of candidate slabs, 4 runs (at most 112 atoms): from 68 s (1 face) to 8.7 min (14 faces) on 16 vCPUs (AMD EPYC), summing to 14 min.", "r²SCAN relaxation in a fixed cell, 6 runs (cell with vacuum): from 84 s (32 atoms, 24 k-points, 10 steps) to 13 min (64 atoms, 12 k-points, 14 steps) on 16 vCPUs, summing to 28 min.", "r²SCAN single point, 11 runs: from 37 s (32 atoms, 252 k-points) to 4.8 min (64 atoms, 24 k-points, cell with vacuum) on 16 vCPUs, summing to 24 min.", "Together these used 18 vCPU-hours.", "These runs were for 6 cuts of its faces together."]}}